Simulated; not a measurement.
{"formula": "NbVSn4", "space_group": "I4/mcm", "property": "magnetic ordering temperature, exchange couplings and magnons", "method": {"name": "r²SCAN linear response, with a classical Monte Carlo", "program": "The DFT code and UppASD 6.0.2"}, "notes": ["The spins are turned slightly, with all the electrons free to relax, and the energy is mapped on E = −Σ J e·e over pairs of unit vectors, so a positive J favours parallel spins.", "The Curie–Weiss temperature is much rougher than an ordering temperature, and can have the wrong sign where couplings compete.", "A coupling's neighbours are the number of such pairs that an atom of its first site has, on average.", "The values leave out spin–orbit coupling.", "The remaining notes are on the crystal's structure and ground state.", "r²SCAN puts grey tin, the reference for Sn, about 0.1 eV per atom too far below white tin, the metal (against the real difference in Mehl et al., arXiv:2010.07168). So a metal's formation energy can be about 0.1 eV too high for each Sn atom, as our fit to measured intermetallics also finds, with a wide scatter. That changes its energy above the hull only where elemental Sn is a competing phase.", "r²SCAN can give a metal moments that are too large, or that the real one lacks, and can choose the wrong order."], "values": {"curie_temperature_K": 646, "mean_field_temperature_K": 801, "curie_weiss_temperature_K": 801, "model_keeps_the_order": true, "magnon_bandwidth_meV": 382, "mean_spins_by_hirshfeld_partitioning_μB": {"V": 1.55}, "chief_couplings": [{"pair": "V–V", "distance_Å": 4.82, "neighbours": 4, "J_meV": 26.1}, {"pair": "V–V", "distance_Å": 5.66, "neighbours": 2, "J_meV": 24.3}, {"pair": "V–V", "distance_Å": 6.82, "neighbours": 4, "J_meV": 2.6}, {"pair": "V–V", "distance_Å": 7.44, "neighbours": 8, "J_meV": 4.1}, {"pair": "V–V", "distance_Å": 9.64, "neighbours": 4, "J_meV": 4.2}, {"pair": "V–V", "distance_Å": 11.33, "neighbours": 2, "J_meV": 6.3}]}, "structure": {"cell": {"a": 6.818, "c": 11.326}, "sites": [["Nb", "4c", 0, 0, 0], ["V", "4a", 0, 0, 0.25], ["Sn", "16l", 0.1585, 0.6585, 0.134]], "relaxed_in": "r²SCAN", "starting_structure": "a calculated one from the Alexandria database"}, "ground_state": {"method": "r²SCAN", "program": "dft", "energy_above_hull_meV_per_atom": 90, "magnetic_order": "ferrimagnetic"}, "notes_on_the_results": {"notes": ["In this calculation it is a metal. The moment on Nb (1.28 μB) counts as induced, and not as a spin. Induced moments are by Hirshfeld's partitioning. The spins of V are given the atoms' own moments, by Hirshfeld's partitioning, since the DFT code's figure for the moment that turns with each is much smaller, or of the other sign. The magnons depend on that choice, and are rough.", "All of one atom's couplings add up to: V +207 meV. The model fades them out between 12 and 24 Å, and each sum is of the faded ones, though the chief couplings are given whole.", "In the model this order is stable against every small turn, so no spiral, canting or other order lies lower.", "The magnons are from linear spin-wave theory without anisotropy, and no stiffness is given for the long waves, since it would rest on the net moment, and these spins don't add up to the crystal's. The higher magnons would be broadened by the electrons' spin flips.", "The response is on a k-mesh of 432 points, with a smearing of 0.1 eV.", "A metal's distant couplings converge slowly. In our test on 142 metals of up to 16 atoms, by the force theorem, a k-mesh 1.5 times as fine, with the couplings faded out by 36 Å, changed the mean-field temperature by a median 1%. It changed those stiffnesses and magnon speeds that we would give as values by a median 3%, and one in ten by over 14%, and it reversed the order's stability against small turns in 9 of the metals."]}, "run_times": {"this_property": ["r²SCAN single point (12 atoms, 75 k-points, spin-polarised, light settings): 19 s on 4 vCPUs (Intel Xeon).", "r²SCAN single point with exchange couplings (12 atoms, 432 k-points, spin-polarised): 7.2 min on 8 vCPUs (Intel Xeon).", "UppASD, classical Heisenberg Monte Carlo temperature scan with the model's ground state and spin waves (2 spins and 420 couplings per cell, supercells of some thousands of spins): 4.4 min on 2 vCPUs (AMD EPYC).", "Together these used 68 vCPU-minutes."]}}